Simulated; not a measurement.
{"property": "binding of a point defect to a dislocation", "host": "Si", "host_structure": "diamond-cubic", "dislocation": "90° Shockley partial", "burgers_vector": "1/6⟨112⟩, 2.22 Å long", "line": "⟨110⟩", "glide_plane": "{111}", "form": "glide set, with the single-period reconstruction, which in r²SCAN lies 0.06 eV/Å above the lowest form found", "defect": "interstitial Mo", "series": ["Interstitials at the 90° Shockley partial (single period) in Si, by defect", "Interstitial Mo at the dislocations of Si, by dislocation", "Interstitial Mo at the 90° Shockley partial (single period) in diamond-cubic elements, by host"], "definition": "The defect's energy in the perfect crystal less that at its best place found at the core, each over the same cell without it, so that a positive value means attraction. The defect is defined by the atoms added and removed, and may take any shape. The main value has the Fermi level at the middle of each method's own gap, and on each side the charge that HSE06 makes stable there, among those found. The cores' own bands keep their filling.", "cell": "A periodic cell of 576 atoms, 15.4 Å long along the line, has two straight dislocations of opposite sign, joined by a ribbon of intrinsic stacking fault. Each lies 19 Å from the nearest other, and the cell was strained to cancel its mean stress, except along the line. One dislocation takes the defect.", "method": "Plane-wave PAW DFT in our DFT code, at 0 K, with no vibrations or spin–orbit coupling. Every run has a cutoff of 330 eV (the middle of its fade, and below the program's default for many elements) and Gaussian smearing of 0.01 eV. r²SCAN relaxed the structures, at its own lattice. The values in HSE06 and a dielectric-dependent r²SCAN hybrid (8.5% exact exchange, which is 1/ε∞ in r²SCAN) are single points on those. Each supercell's energy follows our DFT code's search for lower electronic states, magnetic ones included. The reference is a perfect supercell of 576 atoms with the same length along the line. Forces are under 0.02 eV/Å, at the k-point (¼, ¼, ¼). Charged cells have Kumagai and Oba's correction, with r²SCAN's static permittivity (a mean of 11.7), and the two cells are aligned by the potential at the atoms farthest from the cores. A charge counts only where our own test finds its carriers bound to the defect, and not spread through the cell or along a core. A carrier that only a hybrid's own relaxation would trap is missed.", "search": "At the core the learned potential PET-MAD made 96 relaxations, from unlike hollows and other places and from random leaps. At each charge of the main search another learned potential relaxed 76 starts. In 224 more in all, the interstitial had changed places with a near atom. DFT relaxed 21 structures: the lowest of those, and at other charges its own lowest. The perfect crystal was searched likewise, with 2 in DFT.", "known_errors": "This kind of calculation missed its small check against measurements. In Si, r²SCAN binds neutral O 44% and neutral B 90% more strongly than measured, and neutral Au 53% more weakly, though measurements average over sites. A weaker check of sites, mostly against images of nitride alloys, passed with 9 of 10: in eight cases in GaN, AlN and diamond (four from one experiment) r²SCAN puts the solute on the observed side of the core, as its size alone would, and in GaN it picks the dislocation that gathers more Al, but not the one that gathers more Mg. Binding energies in other hosts, and the charge levels, are unchecked. In 15 repeats, a cell with 1.8 times the atoms changed r²SCAN's binding by 0.025 eV (3%) on average, and by up to 0.08 eV (20%) for a charged dopant in GaAs. In 5, a longer line changed it by 0.016 eV (1%) on average. In 29 random cases, two searches from different seeds, one twice as wide and neither with exchanges of atoms, gave main values within 0.05 eV in 25. For a vacancy and an interstitial in SiC they differed by 0.6 and 0.7 eV (19 and 66%). In 6 cases the energy at some charge differed by over 0.1 eV, so the other charges and the levels are less sure. On 67 bindings in 14 semiconductors, r²SCAN in VASP differed by 0.024 eV (2%) on average, and at most by 0.18 eV (43%), for Cu in InP. That leaves out five in which VASP ended in another spin state, and those in which it gave no value. In 58 tests of r²SCAN, PBEsol and RPBE on small cells, these settings gave forces within 0.5% of those at 600 eV with the default cores.", "doubts": ["Some of these results are doubtful; see the notes after them."], "charge": {"at_the_core": 0, "in_the_perfect_crystal": 0}, "binding_energy_eV": {"r²SCAN": 0.58, "HSE06": 0.63, "dielectric-dependent r²SCAN hybrid": 0.6}, "agreement": "All find attraction. They span 0.05 eV, or 8% of their mean size.", "by_charge": {"+2": {"r²SCAN at the core": "leaves holes in a band", "r²SCAN in the perfect crystal": "not calculated"}, "+1": {"r²SCAN at the core": "8 Si at 2.33–2.85 Å, 1.0 μB", "r²SCAN in the perfect crystal": "10 Si at 2.44–2.79 Å, 1.0 μB", "binding_eV": {"r²SCAN": 0.51, "HSE06": 0.52}}, "0": {"r²SCAN at the core": "8 Si at 2.33–2.81 Å, 0.0 μB", "r²SCAN in the perfect crystal": "10 Si at 2.44–2.75 Å, 0.0 μB", "binding_eV": {"r²SCAN": 0.58, "HSE06": 0.63}}, "−1": {"r²SCAN at the core": "8 Si at 2.34–2.76 Å, 1.0 μB, but not stable while the clean core is neutral, so the core itself may hold these carriers", "r²SCAN in the perfect crystal": "not calculated"}, "−2": {"r²SCAN at the core": "8 Si at 2.32–2.72 Å, 0.0 μB, but not stable while the clean core is neutral, so the core itself may hold these carriers", "r²SCAN in the perfect crystal": "not calculated"}}, "charge_levels": {"about": "Transitions between the charges that count, in eV above the perfect crystal's valence edge, so with no shallow, hydrogen-like ones. HSE06 has only the charges that r²SCAN makes stable in or near its gap, at the core or in the crystal. The core's are given only within the window in which the clean core stays neutral, as judged by the clean array's bands and by opening a bond to trap two carriers.", "r²SCAN": {"crystal's_gap": 0.77, "in_the_perfect_crystal": {"+1/0": 0.08}, "window": [0.08, 0.59], "at_the_core": "none found", "binding_eV_with_the_Fermi_level_at_the_window's_ends": [0.58, 0.58]}, "HSE06": {"crystal's_gap": 1.15, "in_the_perfect_crystal": {"+1/0": 0.31}, "window": [0.1, 0.98], "at_the_core": {"+1/0": 0.19}, "binding_eV_with_the_Fermi_level_at_the_window's_ends": [0.52, 0.64]}}, "by_place": {"about": "r²SCAN's binding at each unlike place that it relaxed, with the charge +1 there and in the perfect crystal.", "columns": ["x from the core's middle (Å)", "y", "the clean site's volume (% over the crystal's)", "nearest atoms", "binding (eV)"], "rows": [[0.2, 1.0, 2.1, "8 Si at 2.33–2.85 Å", 0.51], [-0.6, -1.3, -1.7, "8 Si at 2.33–2.77 Å", 0.41], [-3.0, 1.2, 1.2, "9 Si at 2.35–2.82 Å", 0.23], [-1.6, 5.1, 3.5, "10 Si at 2.43–2.85 Å", 0.08], [-1.6, -5.2, -4.1, "10 Si at 2.38–2.77 Å", 0.06], [-0.7, 1.8, 3.6, "8 Si at 2.33–2.85 Å", -0.06], [-0.5, -0.5, -0.7, "7 Si at 2.29–2.82 Å", -0.21]]}, "structures_in_r²SCAN": {"about": "Of the main states. Atoms are given in Å from the guest, with z along the line, and at the core y normal to {111}. The crystal's nearest neighbours are 2.36 Å apart. An interstitial's clean site is the six nearest atoms of the clean cell. A Löwdin charge depends on its basis, and suits only a comparison of the two places.", "clean_core": {"period_ang": 3.85, "in_7.70_ang_of_line": {"rings_of_3_4_5_or_7_atoms": {"5": 2, "7": 6}, "atoms_without_their_four_usual_neighbours": {}}, "shortest_and_longest_bonds_ang": {"Si–Si": [2.31, 2.45]}, "least_and_greatest_bond_angle_deg": [97, 134]}, "at_the_core": {"ang_from_the_core's_middle": 1.0, "side": "away from the extra half-plane (stretched)", "clean_site's_Voronoi_volume_percent_over_the_crystal's": 2.1, "electron's_potential_energy_at_the_clean_site_over_the_far_atoms'_eV": -0.17, "nearest_atoms": "8 Si at 2.33–2.81 Å", "host_atoms_that_moved_over_0.3_bonds": 0, "Lowdin_charge_e": 0.13, "moment_added_to_the_cell_muB": 0.0, "atoms": ["Mo 0.00 0.00 0.00", "Si 1.06 -1.83 0.98", "Si -2.38 -0.57 0.11", "Si 0.41 2.45 0.36", "Si 2.04 -0.69 -1.37", "Si -0.85 -1.36 -2.00", "Si -2.01 1.79 0.24", "Si -1.23 -1.47 1.93", "Si 1.58 1.65 -1.64", "Si 1.65 1.66 2.31", "Si 2.04 -0.69 2.71", "Si 1.20 -1.64 -3.27"]}, "in_the_perfect_crystal": {"nearest_atoms": "10 Si at 2.44–2.75 Å", "host_atoms_that_moved_over_0.3_bonds": 0, "Lowdin_charge_e": 0.1, "moment_added_to_the_cell_muB": 0.0, "relaxation_volume_from_the_cell's_pressure_ang3": 3.0, "atoms": ["Mo 0.00 0.00 0.00", "Si 1.15 -0.81 1.99", "Si 1.15 -0.81 -1.99", "Si -2.30 -0.81 0.00", "Si 0.00 2.44 0.00", "Si 2.24 -1.59 0.00", "Si -1.12 -1.59 1.94", "Si -2.24 1.59 0.00", "Si -1.12 -1.59 -1.94", "Si 1.12 1.59 1.94", "Si 1.12 1.59 -1.94"]}}, "notes_on_the_results": {"doubts": ["With the guest taken out again, the dislocation relaxed up to 0.32 eV below the clean cell in r²SCAN. In every method such a fall is taken off the binding of each state whose core has changed in that way, which the main one's hasn't. A state that is only about halfway there is unsure by the whole fall, and a level includes any difference between its two charges' falls."]}, "run_times": ["r²SCAN relaxation of the host alone in the dipole's cell, with a search for lower electronic states, in our DFT code (576 atoms): 340 s on 32 vCPUs (AMD EPYC).", "a search of a defect's sites and shapes, with the learned potential PET-MAD, 2 runs (576 atoms): 209 to 284 s each on 16 vCPUs (AMD EPYC, Intel Xeon).", "r²SCAN relaxation of the defect in the dipole's cell, with a search for lower electronic states, in our DFT code, 21 runs (577 atoms): 47 to 139 s each on one H100.", "relaxations with a learned potential, and not DFT, 15 runs (577 atoms): 3 to 21 s each on one shared H100.", "r²SCAN relaxation of the host after the guest has left, in the dipole's cell, with a search for lower electronic states, in our DFT code, 3 runs (576 atoms): 26 to 30 s each on one H100.", "HSE06 single point of the defect in the dipole's cell, with a search for lower electronic states, in our DFT code, 6 runs (577 atoms): 62 to 113 s each on one H100.", "HSE06 single point of the host alone in the dipole's cell, with a search for lower electronic states, in our DFT code (576 atoms): 47 s on one H200.", "r²SCAN relaxation of carriers that the clean core traps, in the dipole's cell, with a search for lower electronic states, in our DFT code, 2 runs (576 atoms): 328 to 1,663 s each on 32 vCPUs (AMD EPYC).", "dielectric-dependent r²SCAN hybrid single point of the defect in the dipole's cell, with a search for lower electronic states, in our DFT code (577 atoms): 109 s on one H100.", "dielectric-dependent r²SCAN hybrid single point of the host alone in the dipole's cell, with a search for lower electronic states, in our DFT code (576 atoms): 59 s on one H200.", "r²SCAN relaxation of the host alone in the perfect supercell, with a search for lower electronic states, in our DFT code (576 atoms): 321 s on 32 vCPUs (AMD EPYC).", "r²SCAN relaxation of the defect in the perfect supercell, with a search for lower electronic states, in our DFT code, 2 runs (577 atoms): 940 to 1,292 s each on 32 vCPUs (AMD EPYC).", "HSE06 single point of the defect in the perfect supercell, with a search for lower electronic states, in our DFT code, 2 runs (577 atoms): 57 to 118 s each on one H200.", "HSE06 single point of the host alone in the perfect supercell, with a search for lower electronic states, in our DFT code (576 atoms): 47 s on one H100.", "dielectric-dependent r²SCAN hybrid single point of the defect in the perfect supercell, with a search for lower electronic states, in our DFT code (577 atoms): 160 s on one H200.", "dielectric-dependent r²SCAN hybrid single point of the host alone in the perfect supercell, with a search for lower electronic states, in our DFT code (576 atoms): 56 s on one H200.", "HSE06 single point of the host after the guest has left, in the dipole's cell, with a search for lower electronic states, in our DFT code (576 atoms): 45 s on one H100."]}